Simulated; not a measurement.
{"material": "amorphous Hf₆₅Si₃₀Zr₅ oxide", "family": "amorphous high-κ oxides", "design": {"base": "Hf", "second": "Zr", "second_percent": 5, "third": "Si", "third_percent": 30, "fourth": null, "fourth_percent": 0, "nitrogen": 0}, "nominal_atomic_percent": {"Hf": 21.67, "O": 66.67, "Si": 10.0, "Zr": 1.67}, "method": "One cell of this glass, which learned potentials quenched from the melt and DFT then relaxed. One cell's values scatter about the glass's. Springs kept the hot anions from pairing. So fast a quench leaves more disorder than a real glass has, and the composition may really crystallise or unmix. VASP then calculated the cells in r²SCAN+rVV10 at one k-point, without spin. A cell counts as relaxed if no force is over 0.15 eV/Å. A learned potential proposes how the ions follow a strain or a field, and directions in which it slides are pinned. That can leave one cell's modulus a fifth too high. The moduli are Voigt's averages, an upper bound. Neighbours are counted within 1.32 times the cation's usual distance to its three nearest anions, and their means are over the cations. The mean bond length averages each kind of bond's median. The formation energy is from the elements' crystals and molecules, whose runs had their own cutoff and k-meshes, with no correction. The electrons' responses are plain r²SCAN's. The spectrum is of independent electrons on a finer mesh, with the empty bands raised by HSE06's shift. Tauc's line is fitted where α is 30,000 to 200,000 per cm, and no gap is given where it ends well below the cells' lowest transitions. The index is at 633 nm, from ε∞ in a finite field, with that spectrum's dispersion.", "check_against_measurements": {"summary": "Against measurements on dense films and bulk glasses of oxides and oxynitrides, this method's mean error, and its root-mean-square error in a change, were: density 1% low and 5% (45 cases); Young's modulus 18% low and 21% (29 cases); index 1% high and 3% (34 cases); dielectric constant κ 3% low and 37% (76 cases); Tauc gap 13% low and 23% (31 cases, and 1 with no value). Over amorphous materials of all sorts, they were 1% high and 2% for 50 bond lengths, and 1% high and 13% for 53 coordination numbers. No formation energy or thermal conductivity was compared.", "properties": {"density": {"bar": "met", "least_change_taken_as_resolved": "12%"}, "Young's modulus": {"bar": "missed, with an error in a change of 21% (23% among films), against a bar of 11% and 64% for predicting no change", "least_change_taken_as_resolved": "26%"}, "refractive index": {"bar": "missed, with an error in a change of 4.1% among films, against a bar of 3.5% and 19% for predicting no change", "least_change_taken_as_resolved": "7%"}, "dielectric constant κ": {"bar": "missed, with an error in a change of 37% (45% among films), against a bar of 15% and 90% for predicting no change", "least_change_taken_as_resolved": "57%"}, "Tauc gap": {"bar": "missed, with an error in a change of 23%, against a bar of 9% and 39% for predicting no change", "least_change_taken_as_resolved": "26%"}, "mean bond length": {"bar": "missed, with an error in a change of 2.7% among films, against a bar of 2% and 22% for predicting no change", "least_change_taken_as_resolved": "4%"}, "mean coordination number": {"bar": "missed, with an error in a change of 13% (15% among films), against a bar of 10% and 69% for predicting no change", "least_change_taken_as_resolved": "17%"}}}, "atoms_in_the_cell": {"Hf": 22, "O": 66, "Si": 10, "Zr": 1}, "density_g_per_cm3": 7.144, "youngs_modulus_gpa": 119.217, "mean_coordination": 5.727, "mean_bond_length_angstrom": 2.004, "formation_energy_ev_per_atom": -3.46, "static_dielectric_constant": 13.987, "refractive_index": 1.916, "tauc_gap_ev": 5.693, "bulk_modulus_gpa": 99.351, "shear_modulus_gpa": 45.852, "electronic_dielectric_constant": 3.582, "hse06_gap_between_levels_at_gamma_ev": 5.598, "failures": [], "structure_from_the_learned_potential": {"cubic_cell_side_angstrom": 10.79, "positions_angstrom": {"Hf": [[7.406, 10.539, 1.141], [0.371, 2.075, 4.188], [4.318, 10.605, 6.636], [2.668, 9.942, 3.022], [2.842, 6.719, 2.906], [3.89, 3.422, 8.275], [8.313, 3.476, 2.607], [5.565, 5.045, 4.142], [9.932, 3.634, 6.89], [8.342, 6.862, 2.466], [5.447, 8.012, 0.554], [5.484, 2.497, 0.644], [7.459, 10.104, 6.487], [9.957, 0.899, 9.339], [5.592, 1.553, 3.937], [5.023, 7.06, 7.453], [10.708, 0.298, 1.436], [5.643, 8.78, 3.809], [7.974, 6.964, 5.765], [2.276, 2.367, 10.596], [3.126, 6.166, 10.267], [1.795, 9.283, 7.725]], "O": [[1.194, 0.582, 3.151], [6.061, 6.011, 5.904], [2.239, 8.907, 9.771], [9.656, 6.845, 8.943], [8.099, 2.835, 6.424], [3.331, 10.714, 8.542], [7.076, 6.297, 0.857], [1.501, 3.287, 3.064], [8.214, 0.117, 8.365], [4.243, 8.917, 2.203], [1.167, 9.372, 1.707], [4.26, 6.515, 1.165], [7.612, 3.553, 0.747], [9.686, 5.077, 2.388], [0.813, 2.307, 6.225], [5.854, 3.268, 2.658], [3.906, 5.44, 7.816], [0.664, 7.764, 7.251], [7.114, 7.171, 7.94], [6.078, 1.099, 6.104], [8.72, 8.675, 6.363], [5.914, 8.848, 5.97], [2.656, 0.403, 0.379], [6.805, 8.709, 1.968], [7.7, 1.882, 3.735], [6.515, 0.986, 10.317], [0.423, 5.068, 7.504], [0.694, 0.294, 8.048], [7.248, 10.389, 4.404], [3.497, 1.874, 6.846], [2.234, 10.716, 6.259], [5.898, 0.779, 2.021], [5.734, 3.334, 5.235], [5.903, 10.196, 8.025], [1.876, 6.797, 1.103], [7.418, 5.139, 3.451], [5.475, 4.369, 10.574], [3.645, 4.738, 3.389], [3.663, 2.058, 3.854], [10.188, 3.984, 4.7], [9.884, 2.126, 2.605], [3.62, 8.559, 7.079], [4.809, 7.188, 9.508], [8.898, 0.795, 0.349], [5.826, 3.146, 7.874], [8.99, 10.444, 2.572], [2.342, 8.358, 3.987], [9.52, 6.552, 4.397], [1.961, 2.419, 8.553], [9.806, 2.662, 8.551], [0.397, 1.767, 0.091], [4.225, 2.17, 9.87], [8.699, 5.431, 7.003], [4.694, 9.669, 10.561], [1.259, 6.642, 9.51], [4.44, 10.455, 4.428], [2.755, 4.291, 10.015], [3.515, 2.885, 1.417], [4.763, 6.953, 3.854], [7.783, 5.045, 9.442], [10.571, 9.916, 10.433], [7.186, 9.33, 10.285], [7.359, 7.692, 4.025], [9.653, 7.732, 1.351], [9.683, 0.681, 5.016], [1.203, 5.883, 3.703]], "Si": [[6.967, 4.898, 0.015], [3.084, 3.258, 2.958], [3.269, 10.169, 10.082], [6.844, 10.578, 9.274], [1.834, 1.395, 7.208], [8.278, 6.157, 8.425], [0.325, 6.496, 8.194], [6.526, 2.693, 6.528], [8.561, 0.486, 3.915], [10.505, 5.366, 3.825]], "Zr": [[0.472, 8.095, 0.274]]}}, "structure_relaxed_by_dft": {"cubic_cell_side_angstrom": 10.757, "positions_angstrom": {"Hf": [[7.346, 10.509, 1.133], [0.429, 2.094, 4.194], [4.391, 10.513, 6.616], [2.66, 9.911, 3.064], [2.854, 6.724, 2.865], [3.839, 3.389, 8.26], [8.105, 3.531, 2.628], [5.49, 5.05, 4.128], [9.908, 3.61, 6.887], [8.296, 6.909, 2.455], [5.433, 7.986, 0.56], [5.457, 2.499, 0.595], [7.648, 10.234, 6.319], [9.967, 0.885, 9.345], [5.531, 1.543, 3.947], [5.06, 7.044, 7.452], [10.648, 0.152, 1.461], [5.652, 8.813, 3.805], [7.96, 6.953, 5.738], [2.225, 2.349, 10.589], [3.218, 6.078, 10.193], [1.825, 9.206, 7.69]], "O": [[1.109, 0.511, 3.208], [6.037, 6.026, 5.893], [2.267, 8.893, 9.742], [9.716, 6.799, 8.941], [8.045, 2.912, 6.435], [3.356, 10.676, 8.494], [7.06, 6.265, 0.854], [1.43, 3.228, 2.939], [8.269, 0.156, 8.314], [4.211, 8.89, 2.194], [1.212, 9.285, 1.693], [4.284, 6.467, 1.168], [7.507, 3.531, 0.717], [9.596, 4.971, 2.384], [0.776, 2.196, 6.213], [5.827, 3.363, 2.656], [3.901, 5.456, 7.891], [0.685, 7.702, 7.167], [7.137, 7.148, 7.919], [6.064, 1.13, 6.076], [8.696, 8.643, 6.376], [5.936, 8.955, 5.892], [2.667, 0.409, 0.392], [6.806, 8.657, 1.939], [7.557, 2.031, 3.856], [6.52, 0.997, 10.244], [0.492, 4.995, 7.477], [0.704, 0.221, 8.043], [7.06, 10.507, 4.169], [3.47, 1.882, 6.816], [2.258, 10.638, 6.245], [5.865, 0.887, 1.971], [5.629, 3.358, 5.246], [5.961, 10.189, 7.957], [1.921, 6.719, 1.044], [7.366, 5.207, 3.495], [5.402, 4.416, 10.47], [3.567, 4.735, 3.388], [3.577, 2.065, 3.831], [10.23, 3.971, 4.713], [9.641, 1.883, 2.9], [3.665, 8.502, 7.059], [4.87, 7.195, 9.493], [8.875, 0.76, 0.374], [5.785, 3.157, 7.88], [8.926, 10.34, 2.577], [2.348, 8.316, 4.014], [9.487, 6.526, 4.348], [1.922, 2.338, 8.558], [9.814, 2.653, 8.559], [0.376, 1.714, 0.217], [4.193, 2.143, 9.836], [8.752, 5.442, 6.98], [4.726, 9.672, 10.547], [1.378, 6.618, 9.41], [4.377, 10.454, 4.397], [2.695, 4.233, 9.959], [3.513, 2.918, 1.392], [4.772, 6.947, 3.821], [7.804, 5.034, 9.407], [10.547, 9.838, 10.412], [7.213, 9.312, 10.229], [7.391, 7.78, 4.034], [9.692, 7.65, 1.356], [9.263, 0.511, 5.231], [1.183, 5.856, 3.591]], "Si": [[6.916, 4.898, 10.726], [3.038, 3.264, 2.913], [3.296, 10.158, 10.048], [6.89, 10.555, 9.199], [1.851, 1.317, 7.201], [8.316, 6.155, 8.405], [0.397, 6.441, 8.134], [6.469, 2.724, 6.518], [8.517, 0.653, 3.804], [10.462, 5.335, 3.777]], "Zr": [[0.528, 8.003, 0.228]]}}, "run_times": ["melt and quench on the learned potential PET-MAD-S 1.6 (with VASP's single points, to correct its pressure), 6 runs (99 to 102 atoms): 4,678 to 14,401 s each on 4 vCPUs (AMD EPYC, Intel Xeon).", "r²SCAN+rVV10 relaxation in VASP, 6 runs (99 to 102 atoms): 303 to 922 s each on 16 vCPUs (AMD EPYC).", "r²SCAN response to a field in VASP, 4 runs (99 to 102 atoms): 1,074 to 2,353 s each on 16 vCPUs (AMD EPYC, Intel Xeon).", "r²SCAN+rVV10 force constants in VASP, 4 runs (99 to 102 atoms): 677 to 949 s each on 16 vCPUs (AMD EPYC, Intel Xeon).", "r²SCAN+rVV10 elastic constants in VASP, 6 runs (99 to 102 atoms): 708 to 2,292 s each on 16 vCPUs (AMD EPYC, Intel Xeon).", "HSE06 levels in VASP, 4 runs (99 to 102 atoms): 202 to 270 s each on 16 vCPUs (AMD EPYC).", "r²SCAN optical spectrum in VASP, 4 runs (99 to 102 atoms): 553 to 945 s each on 16 vCPUs (AMD EPYC, Intel Xeon)."]}